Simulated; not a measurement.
{"formula": "CuInS2", "space_group": "I-42d", "property": "the optical frequencies, with the atoms that move in each", "method": {"name": "lattice dynamics at Γ, starting from the crystal as relaxed in optB86b-vdW", "program": "VASP 6.6.1", "run_in": "optB86b-vdW", "as_run": ["VASP calculated the vibrations at Γ from displacements in optB86b-vdW, for the relaxed crystal."], "in_general": "The harmonic frequencies at the zone centre of the primitive cell are calculated in the ground state's own method and magnetic order, for a metal or an insulator. They leave out the longitudinal shift, anharmonicity and the rest of the zone, so they can't show that a crystal is stable. Against 15 or more crystals' measurements, r²SCAN's and HSE06's highest frequency was typically 2 or 3% off, more if soft. Our DFT code gives the force constants, or VASP the forces on displaced atoms, from which our own scripts take them. The scripts impose the crystal's symmetry and the acoustic sum rule, and find the modes."}, "notes": ["VASP calculated the vibrations at Γ from displacements in optB86b-vdW, for the relaxed crystal."], "structure": {"cell": {"a": 5.535, "c": 11.16}, "sites": [["Cu", "4a", 0, 0, 0], ["In", "4b", 0, 0, 0.5], ["S", "8d", 0.2193, 0.25, 0.125]], "relaxed_in": "optB86b-vdW", "starting_structure": "a measured one from the Crystallography Open Database"}, "values": {"lowest_optical_vibration_at_Γ_in_cm⁻¹": 66, "highest_vibration_at_Γ_without_the_longitudinal_shift_in_cm⁻¹": 311}, "notes_on_the_results": {"notes": ["Optical vibrations at Γ in cm⁻¹, each with the element that has the largest share of its kinetic energy: 66 (×2, 57% Cu), 74 (52% Cu), 81 (×2, 57% In), 88 (46% In), 139 (×2, 69% Cu), 154 (55% Cu), 233 (73% S), 242 (×2, 76% S), 276 (100% S), 276 (100% S), 287 (×2, 82% S), 299 (×2, 85% S), 300 (100% S), 308 (89% S), 311 (87% S).", "Each element's frequency in cm⁻¹, if one of its atoms moved in every primitive cell, all in step, with the other atoms held, as a root mean square over sites and directions: Cu 124, In 142 and S 263. The root mean square of all the frequencies at Γ, with the three acoustic ones as zero, is 209 cm⁻¹."]}, "run_times": {"this_calculation": ["VASP, optB86b-vdW forces in one displaced cell for Γ phonons, 7 runs (8 atoms, 600 k-points): 5.7 to 8.7 min each on 16 vCPUs, summing to 50 min."]}}